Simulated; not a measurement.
{"film": "amorphous In–Zn oxide (In:Zn = 1:3)", "defect": "one F in place of an O", "series": "F atoms in place of O in amorphous In–Zn oxide (In:Zn = 1:3), from site to site", "method": "Plane-wave PAW DFT in our DFT code, at the one k-point (¼, ¼, ¼) and at the film's own fixed lattice. r²SCAN found the structures, with the middle of a smooth cutoff at 330 eV in the searches and then at 540 eV. HSE06, DD-PBE0 and HISS are single points at those structures, at 510 eV. DD-PBE0 has 1/ε∞ = 0.252 of exact exchange, by the film's calculated ε∞, and HISS is a double range-separated hybrid. An even number of electrons was relaxed without spin, and then tested for a lower magnetic state in r²SCAN, but not in the hybrids. \"HSE06, relaxed\" is no single point, but has each structure converged again in HSE06. At each charge DFT relaxed starting structures about the site. Where a first round of those gave a form of the wanted sort, with an even number of electrons, a learned potential proposed more. The lowest form of that sort was taken, which needn't be the lowest in the cell. Where hops were searched, it then settled, step by step, into any lower minimum that it reaches with its charge kept, either over less than 0.2 eV or, if that minimum is no hop away, by a way no higher than its lowest hop. The film wasn't annealed about it. At +1 it's the ion F⁻ at the chosen O's site, or within 2.5 Å of it. At −1, r²SCAN searched for a form that traps two further electrons on metals, of which one lies within 4.2 Å of that site or of the ion. Where there is none, or the level (+1/−1) lies over the conduction edge, it's a shallow donor as far as this search shows, and any such trap is at most metastable. Its starts had the ion at or beside its site, so that form and level are for an ion that has had no time to diffuse away. Parting into a neutral vacancy and a distant ion is often lower, and is estimated apart, where both were calculated. That adds the vacancy's formation energy to that of the added ion that is its cell's lowest in r²SCAN, with no interaction or barrier. Charge 0 wasn't searched, since all three traps of one electron that we tested gave it to the band in a larger cell. A formation energy has the Fermi level at the same method's conduction edge, counts F from ½F₂ and O from ½O₂ at rest, and has Kumagai and Oba's correction for a charge's images. A level (q/q′) is the Fermi level at which those charges' lowest forms tie. Unless they say otherwise, levels are counted from the same method's conduction edge in the perfect cell, with its atoms at rest, so a positive one is in the band. The valence edge is that cell's highest filled level, and a level under it means that the holes would rather be in the band. Two charges' forms may lie at different places, and what is calculated from both then includes the energy of that move. The edges are from a 2×2×2 mesh through Γ. Electrons that spread over more than a quarter of the atoms are the band's, and give no value. Atoms' charges and spins, lengths and harmonic wavenumbers are r²SCAN's, the last with all but the defect's own atoms held. A free energy adds the ideal gases, those atoms' modes and an O₂'s spin states, less the chosen O's three modes for each O of the film that those atoms include or replace, and no other change in the film's vibrations or edges. To see whether the glass itself had relaxed, each of r²SCAN's forms was undone and relaxed, which can miss a gain. A form one hop away wasn't, and may include one. It's the end of a hop that was recorded, and others may end lower. In, Ga and Zn count as bonded to O, F or N within 2.65, 2.35 and 2.5 Å, and to Cl within 0.35 more. Two anions are bonded within 2.1 Å, or 2.3 with Cl. A metal's count of O leaves out an added O₂. Its bond to O is broken or made if it passes that length by 0.15 Å on both sides. Coordinates are in Å from the middle of the defect's anions, or from the O that has most of a lone hole, as are a form's distances to the chosen site and to other forms. The film's change leaves out any atom that is added or taken out, with its bonds.", "film's_making": "The film is modelled by 7 cubic, periodic and stoichiometric cells of 153 atoms, with no surface and no hydrogen of their own. A learned potential cooled each from a melt, at 30 K/ps from 1,900 to 700 K, at no pressure. Most compositions were cooled more slowly, but those like this one then tend to crystallise. 3 more of this film's cells were dropped for beginning to crystallise. r²SCAN relaxed the cells to zero pressure, though a cube keeps a shear stress of about 1 GPa, and aged them: it put a vacancy (neutral, and +2) or a proton at each O, or a hydride beside each metal atom, relaxed, undid that and relaxed again, and kept any form that was over 0.04 eV lower with no O–O or metal–metal bond. A wider search can still find lower ones. A sputtered or ALD film isn't made so, and its structure may differ.", "known_errors": "At 30 sites of ten such defects in three compositions, r²SCAN's search was repeated with up to twice the starts and other random shakes. Of their 55 forms, 51 kept their energy within 0.05 eV. The other four differed by 0.3 to 0.5 eV (20 to 35% of r²SCAN's mean gap), two each way, so a search can miss a lower form. The two that fell were among the five traps beside F or Cl, so the level (+1/−1) may well be too high, there by 0.15 eV. In cells four times as large, relaxed again in r²SCAN at the lower cutoff and with no new search, 55 formation energies moved by 0.13 eV, and 39 levels by 0.12 (root mean squares; both about 9% of that gap). Those of charged added O, of two holes and of two trapped electrons moved by up to 0.5. At the same structures, 16 r²SCAN levels differed in VASP by 0.04 eV, and 47 formation energies by 0.08 (root mean squares; 3 and 6% of that gap). From each method's conduction edge, 27 two-electron levels of added O, and of N, F or Cl in an O's place, lay on average 0.60 eV higher in r²SCAN than in the RPA with G₀W₀'s edge, and 0.42 higher in HSE06 (20 and 14% of G₀W₀'s gap). DD-PBE0's and HISS's differed from the RPA's by 2 and 4% of it (root mean squares).", "lab_check": "No energy or level of this defect in an amorphous film was compared with a measurement, so those and their trends with composition are unchecked. In crystals, the enthalpies of making ZnF₂ and GaF₃ from their metals' oxides and F₂, with O₂ given off, were compared with measured ones, at 298 K and with r²SCAN's harmonic modes. HSE06's were 2.5% off (0.05 eV for each F; a root mean square), within our bar of 0.2 eV, r²SCAN's and DD-PBE0's 3%, and HISS's 6%. In crystalline In₂O₃ and ZnO, r²SCAN's search found no form that traps further electrons. That agrees with measured films of In₂O₃ and (Mg,Zn)O, in which F is a shallow donor, though most of their F gives no carrier. HSE06's gap of amorphous InGaZnO₄ is 21% under measured ones, and DD-PBE0's and HISS's are 8 to 9% over.", "cell": {"atoms": "In18 Zn54 O81", "side_Å": 12.27, "film's_density_g/cm³": 6.03}, "site": "cell 2, site 141 (InZn3), an O that was chosen at random, apart from its cell's others", "that_O_in_the_perfect_film": {"its_metals_(and_how_many_O_each_has)": "Zn at 1.95 Å (4 O), Zn at 1.98 Å (4 O), Zn at 2.01 Å (4 O), In at 2.22 Å (6 O)", "Bader_charge_e": -1.27, "electron's_potential_energy_over_the_mean_at_O_eV": -0.54, "atoms_within_3.5_Å_of_it_xyz": "O 0.00 0.00 0.00; Zn 0.16 1.84 0.64; Zn -1.97 -0.02 -0.09; Zn 0.53 -1.52 1.21; In 1.39 0.05 -1.73; O 2.88 -0.45 -0.34; O -2.30 -0.11 1.91; Zn 2.72 0.32 1.42; O 0.27 -1.61 -2.71; O 2.01 2.14 1.38; O -2.70 1.47 -1.10; O 1.81 -0.97 2.59; O 0.23 1.44 -2.99; O 1.21 -3.12 0.27; O -0.14 3.36 -0.53; O -3.05 -1.40 -0.97"}, "cell's_gap_eV": {"r²SCAN": 0.87, "HSE06": 1.97, "DD-PBE0": 2.68, "HISS": 2.86, "HSE06, relaxed": 2.02}, "calculated_static_permittivity_in_the_correction": 13.3, "charges": [{"charge": "+1", "starting_structures": "25", "it_is": "a fluoride ion", "its_anions": [{"atom": "F", "its_metals_(and_how_many_O_each_has)": "Zn at 2.02 Å (3 O), Zn at 2.17 Å (3 O), Zn at 2.33 Å (3 O), In at 2.45 Å (5 O)", "Bader_charge_e": -0.8}], "from_the_chosen_site_Å": 0.15, "film's_change": {"furthest_move": "Zn by 1.17 Å", "move_over_0.5_Å": "3 Zn and 5 O", "bonds_broken": "1 In–O and 7 Zn–O", "bonds_made": "1 In–O and 6 Zn–O"}, "atoms_within_3.5_Å_xyz": "F 0.00 0.00 0.00; Zn 0.08 1.87 0.74; Zn -2.17 0.00 -0.06; Zn 0.93 -1.76 1.22; In 1.54 0.00 -1.90; O 2.74 -0.67 -0.31; O -2.25 -0.30 1.87; O -2.48 1.45 -1.23; O 1.97 2.10 1.25; Zn 2.88 0.38 1.34; O 0.33 -1.65 -2.76; O -0.07 3.31 -0.57; O 2.07 -0.98 2.52; O 0.38 1.35 -3.10; O -3.00 -1.45 -1.05", "its_own_atoms'_wavenumbers_cm⁻¹": [287, 266, 174], "formation_energy_eV": {"r²SCAN": -0.78, "HSE06": -0.62, "DD-PBE0": -0.31, "HISS": -0.32, "HSE06, relaxed": -0.59}, "of_which_the_images'_correction_in_r²SCAN_eV": 0.1, "to_add_for_a_free_energy_eV": {"against": "1 bar of F₂ and 0.2 bar of O₂"}}, {"charge": "−1", "starting_structures": "36, of which 36 shared their charge with a band, or had no bond to hold it", "no_form": "r²SCAN found none here, and the hybrids weren't tried."}], "levels_from_the_conduction_edge_eV": "None was found: in r²SCAN no form kept further electrons at the defect, so there it's probably a shallow donor.", "formation_energy_of_this_site's_bare_vacancy,_before_any_settling_elsewhere,_by_charge_eV": {"+2": {"r²SCAN": 4.63, "HSE06": 4.95, "DD-PBE0": 5.6, "HISS": 6.16}, "0": {"r²SCAN": 4.17, "HSE06": 4.01, "DD-PBE0": 4.03, "HISS": 4.46, "HSE06, relaxed": 4.01}}, "energy_of_filling_it_from_½F₂,_with_electrons_at_the_conduction_edge_eV": {"from charge 0 to +1": {"r²SCAN": -4.95, "HSE06": -4.63, "DD-PBE0": -4.34, "HISS": -4.78, "HSE06, relaxed": -4.6}, "from charge +2 to +1": {"r²SCAN": -5.41, "HSE06": -5.57, "DD-PBE0": -5.91, "HISS": -6.48}}, "if_it_parts_into_that_vacancy_and_a_distant_ion": {"added_ions_compared_in_this_cell": 2, "formation_energy_of_the_lowest_at_−1_eV": {"r²SCAN": -3.09, "HSE06": -3.11, "DD-PBE0": -3.44, "HISS": -3.95, "HSE06, relaxed": -3.13}, "its_sum_with_the_neutral_vacancy's_eV": {"r²SCAN": 1.08, "HSE06": 0.9, "DD-PBE0": 0.59, "HISS": 0.51, "HSE06, relaxed": 0.88}, "level_(+1/−1)_with_that_sum,_from_the_conduction_edge_eV": {"r²SCAN": 0.93, "HSE06": 0.76, "DD-PBE0": 0.45, "HISS": 0.41, "HSE06, relaxed": 0.73}}, "notes": ["At charge +1, this is the form into which it settled while its hops were searched, 0.14 eV under the first search's lowest in r²SCAN. "], "note_on_the_runs": "A run of rough relaxations has up to four, with the time of all and the steps of the longest.", "run_times": ["rough r²SCAN relaxations of a search, in our DFT code, 41 runs (153 atoms): 51 to 2,373 s each on 4 vCPUs (AMD EPYC, AMD EPYC 9755, Intel Xeon).", "relaxations with a learned potential, and not DFT (153 atoms): 5 s on one shared H100.", "r²SCAN relaxation and single point, in our DFT code, 3 runs (153 atoms): 260 to 395 s each on 8 vCPUs (AMD EPYC 9755, Intel Xeon).", "single points in HSE06, DD-PBE0, HISS, with the search for lower states, in our DFT code, 2 runs (153 atoms): 41 to 60 s each on one H100.", "HSE06 relaxation and single point, in our DFT code, 2 runs (153 atoms): 31 to 33 s each on one H100.", "r²SCAN force constants by finite differences, in our DFT code, 3 runs (153 atoms): 130 to 299 s each on 8 vCPUs (AMD EPYC, AMD EPYC 9755).", "the molecule F₂ in each method, with its modes, in our DFT code (2 atoms): 129 s on 8 vCPUs (AMD EPYC).", "the molecule O₂ in each method, in our DFT code (2 atoms): 72 s on one H200.", "rough r²SCAN relaxations of a search, in our DFT code (153 atoms): 42 s on 8 vCPUs (AMD EPYC).", "r²SCAN relaxation and single point, in our DFT code (153 atoms): 11 s on one H200.", "single points in HSE06, DD-PBE0, HISS, with the search for lower states, in our DFT code (153 atoms): 33 s on one H200.", "HSE06 relaxation and single point, in our DFT code (153 atoms): 19 s on one H200.", "single points in r²SCAN, HSE06, DD-PBE0, HISS, with the search for lower states, in our DFT code (153 atoms): 89 s on one H200.", "single points in HSE06, with the search for lower states, in our DFT code (153 atoms): 28 s on one H200."]}